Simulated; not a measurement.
{"formula": "C6N2Se2S2Cl2", "space_group": "P2_1/c", "property": "effective masses", "method": {"name": "r²SCAN+rVV10 without spin–orbit coupling or phonons, as the bare bands' conductivity masses, averaged over each edge's carriers at 300 K", "program": "The DFT code and BoltzTraP2 26.3.1", "known_error": "We have no test on crystals of molecules, whose masses depend strongly on the functional, and whose real carriers often hop as small polarons."}, "notes": ["A carrier's mass is the harmonic mean over directions.", "The distance to the next band is the least at one k-point, among the states within 0.1 eV of the edge.", "Values are capped at 50 mₑ. A heavier mass is only rough, and the interpolation's noise can make it far too light.", "Coordinates of k are in the reciprocal axes of the conventional cell."], "caution": "The crystal's structure or ground state is in some doubt; see the notes after the results.", "values": {"electron_mass_mₑ": 1.0, "electron_masses_by_direction_mₑ": {"along a": 0.5, "along b": 1.1, "normal to the ab plane": "over 50"}, "electron_density_of_states_mass_mₑ": 3.9, "effective_density_of_conduction_states_at_300_K_per_cm3": 1.9e+20, "conduction_bottom_at": "Γ", "distance_to_the_next_conduction_band_eV": 0.0, "hole_mass_mₑ": 0.92, "hole_masses_by_direction_mₑ": {"along a": 0.38, "along b": 1.6, "normal to the ab plane": "over 50"}, "hole_density_of_states_mass_mₑ": 5.2, "effective_density_of_valence_states_at_300_K_per_cm3": 2.9e+20, "valence_top_at": "near k = (0.35, 0.3, 0.13)", "distance_to_the_next_valence_band_eV": 0.0}, "structure": {"cell": {"a": 7.311, "b": 3.926, "c": 17.3, "beta": 113.48}, "sites": [["C", "4e", 0.0186, 0.0674, 0.4238], ["C", "4e", 0.1464, 0.1037, 0.5777], ["C", "4e", 0.1738, 0.1777, 0.5008], ["N", "4e", 0.3329, 0.1627, 0.0021], ["Se", "4e", 0.481, 0.5432, 0.3962], ["S", "4e", 0.3307, 0.2499, 0.1701], ["Cl", "4e", 0.0389, 0.1537, 0.3302]], "relaxed_in": "r²SCAN+rVV10", "starting_structure": "a measured one from the Crystallography Open Database"}, "ground_state": {"method": "r²SCAN+rVV10", "program": "dft", "energy_above_hull_meV_per_atom": 294, "magnetic_order": "none"}, "notes_on_the_results": {"notes": ["Electrons, whose edge lies at Γ: 0.50 mₑ along a, 1.14 along b and over 62 normal to the ab plane, with a harmonic mean of 1.03. Their density-of-states mass, with all bands and valleys, is 3.87 mₑ. At the edge's own wavevector, the next band lies 0.04 eV higher. Among the states within 0.1 eV of the edge, that vertical distance falls to zero.", "Holes, whose edge lies at a point near k = (0.35, 0.3, 0.13): 0.38 mₑ along a, 1.60 along b and over 63 normal to the ab plane, with a harmonic mean of 0.92. Their density-of-states mass, with all bands and valleys, is 5.15 mₑ. At the edge's own wavevector, the next band lies 0.42 eV lower. Among the states within 0.1 eV of the edge, that vertical distance falls to zero.", "The remaining notes are on the crystal's structure and ground state.", "In our tests on crystals of molecules, so narrow a gap in r²SCAN+rVV10 was typically 25 to 40% narrower than HSE06's, which may itself be too narrow."]}, "run_times": {"this_property": ["r²SCAN+rVV10 single point with band energies, 7 runs (28 atoms, 48 k-points): from 16 s (bands at 1 k-point) to 60 s (bands at 253 k-points) on 16 vCPUs, summing to 4.4 min.", "BoltzTraP2, band interpolation and Boltzmann transport (28 atoms, 4 bands, 769 irreducible k-points): 22 s on 4 vCPUs (AMD EPYC).", "Together these used 72 vCPU-minutes."]}}